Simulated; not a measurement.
{"formula": "CuGaTeS", "space_group": "Cc", "property": "second-order optical susceptibility", "method": {"name": "r²SCAN perturbation theory to third order, for the electrons at low frequency with the ions held", "program": "The DFT code, with our own scripts for the figures over directions", "known_error": "In our tests on CdTe, ZnGeP₂, GaAs and ZnO, whose gaps in r²SCAN are under 1.5 eV, the largest entries were 1.2, 1.2, 1.35 and 3.2 times those measured with infrared light (ZnO's by Zu et al., arXiv:2304.14532), and a smaller entry was far rougher."}, "notes": ["The response has local fields but no excitons, and keeps r²SCAN's own gap, which is about 0.9 eV on its k-mesh, though a mesh can miss the band edges.", "d is half of χ⁽²⁾, in Voigt's notation with x along a, y along b and z normal to both. Symmetry, and Kleinman's at low frequency, gives the entries that aren't listed, and all change sign in the inverted crystal.", "A powder's d is Kurtz and Perry's root mean square over orientations, which ignores phase matching. The largest d is a size, without its sign.", "Copper's filled 3d levels lie too high in r²SCAN, which often makes the gap far too narrow, so the electrons' response may be several times too large.", "The values leave out spin–orbit coupling.", "The remaining notes are on the crystal's structure and ground state.", "r²SCAN puts Cu's and Ag's filled d levels too high, so such a compound's gap is typically 0.6 to 1.1 eV too narrow, and can close."], "values": {"powder_d_pm_per_V": 73.8, "largest_d_with_pump_and_harmonic_polarised_alike_pm_per_V": 127, "light_polarised_for_that_d": "at θ = 51° from z and φ = 0° from x", "d_pm_per_V": {"d32": 81.3, "d31": -74.5, "d13": -39.1, "d12": -20.8, "d11": -16.3, "d33": 5.96}, "refractive_indices_for_light_polarised": {"at θ = 68° from z and φ = 0° from x": 3.094, "along b": 3.106, "at θ = 22° from z and φ = 180° from x": 3.156}, "miller_ratio_pm_per_V": 0.111}, "structure": {"cell": {"a": 8.021, "b": 8.025, "c": 6.854, "beta": 124.91}, "sites": [["Cu", "4a", 0, 0.1517, 0], ["Ga", "4a", 0.0433, 0.3916, 0.4996], ["Te", "4a", 0.1456, 0.1189, 0.7502], ["S", "4a", 0.1524, 0.3752, 0.2495]], "relaxed_in": "r²SCAN", "starting_structure": "a calculated one from the Open Quantum Materials Database"}, "ground_state": {"method": "r²SCAN", "program": "dft", "energy_above_hull_meV_per_atom": 40, "magnetic_order": "none"}, "notes_on_the_results": {"notes": ["Miller's ratio is the powder's d over the cube of the mean linear susceptibility. The run bounds its own numerical error at 0.32 pm/V in an entry of d."]}, "run_times": {"this_property": ["r²SCAN DFPT Raman tensors and χ⁽²⁾ with their ground state (8 atoms, 4×4×4 k-mesh, 384-point k-mesh for the density and further k-points of its own for the field's response): 13 min on 16 vCPUs (AMD EPYC)."]}}